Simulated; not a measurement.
{"guest": "O", "face": "NiSi(010)", "about": "O in place of Ni, from the face inwards. That bears on whether it gathers at the face of a growing film of NiSi, or is buried in it. The face was cut from the crystal with a = 5.16, b = 3.36, c = 5.60 Å, with Ni and Si outermost.", "method": "Plane-wave PAW DFT in VASP 6.6.1, with its usual datasets at 450 eV. rev-vdW-DF2 made the structures, from the proposals of the learned potential PET-MAD. RPBE, BEEF-vdW and r²SCAN+rVV10 are single points on those, with all lengths scaled to each one's own lattice. The face is an ideal one, in a small cell with no other defect, and energies are electronic unless they say otherwise. The slab is Ni28Si28, 10.0 Å thick with its lowest 16 atoms held, in a cell of 0.58 nm² by 23.6 Å. Its k-mesh is 3×3 for structures and 5×5 for energies, which are extrapolated from a Gaussian smearing of 0.2 eV, and have a dipole correction. The slab's runs have no spin, and each state was tested for a magnet from one start in rev-vdW-DF2. Against rev-vdW-DF2's, lengths are +1.0% in RPBE, +0.5% in BEEF-vdW, -0.8% in r²SCAN+rVV10. The guest is counted from H2O less H2, in the gas, and the atom that it replaces from ferromagnetic solid Ni, which needn't be in equilibrium with this compound.", "search": "One Ni atom was replaced in each of 4 of its planes. At each site, PET-MAD relaxed 32 starts up to 1.5 Å off the site, and DFT the lowest one or two that stayed within 2.4 Å of it and left the other atoms on theirs. Any structure in which whole planes of the film had slid was set aside, even if lower, since these values are for the unfaulted film. The guest may be lower between the atoms, on top of the face, or where a neighbour has filled the site, none of which is sought here, and nor is any barrier.", "known_errors": ["Our check against measurements, mostly quoted ones, had only lone atoms in pure metals, with no halogen and only two on a lattice site. It added the interstitials' zero-point energies. For the deepest H's energy against the enthalpy of solution in the bulk, in 14 cases (H), rev-vdW-DF2 was off by a mean 0.11 eV (24% of their mean size), and by 21% in the changes between them, which met our mark. The first figure is 42% in RPBE, 52% in BEEF-vdW and 23% in r²SCAN+rVV10. For the face's state against the deepest, beside the enthalpy of segregation, in 15 cases (C, S, Si and H), rev-vdW-DF2 was off by a mean 0.29 eV (23% of their mean size), and by 56% in the changes between them, which missed our mark. The first figure is 25% in RPBE, 25% in BEEF-vdW and 30% in r²SCAN+rVV10. Those on a lattice site were off by 0.70 eV (50%) and 0.75 eV (79%), against measurements that we had marked beforehand as weak.", "In random samples, the differences between a case's states and tops moved by a mean 0.01 eV (1% of their mean size) and at most 0.10 eV, in 174 cases, with two more k-points each way in rev-vdW-DF2. Lone atoms' formation energies then moved by a mean 0.01 eV (1% of their mean size) and at most 0.14 eV, in 171 cases. The Bader charges' grid wasn't tested.", "Our DFT code, a second code with its own datasets, differed on the energies between states and tops by a mean 0.02 eV (1% of their mean size) and at most 0.14 eV, in 122 cases, and in r²SCAN+rVV10 by a mean 0.02 eV (1% of their mean size) and at most 0.15 eV, in 122 cases. It didn't repeat the formation energies.", "On lattice sites, a larger slab moved those differences in rev-vdW-DF2 by a mean 0.11 eV (13% of their mean size) and at most 0.53 eV, in 18 cases, and the formation energies by a mean 0.09 eV (5% of their mean size) and at most 0.59 eV, in 20 cases.", "Between the atoms, a larger slab moved those differences in rev-vdW-DF2 by a mean 0.08 eV (4% of their mean size) and at most 0.37 eV, in 9 cases, and the formation energies by a mean 0.05 eV (4% of their mean size) and at most 0.20 eV, in 9 cases.", "With three times the starts, on the same potential, 1 of 119 states and 1 of 15 tops were new or over 0.05 eV lower."], "sites": [{"site_under_the_outermost_atoms_Å": 0.1, "outcome": "No minimum was found with the guest on that site. DFT's starts ended 2 with the guest over 2.4 Å from the site and 1 with one of the film's atoms moved by over 1.5 Å."}, {"site_under_the_outermost_atoms_Å": 1.6, "the_guest_lies": "beside or over the vacancy, rather than in it", "formation_energy_eV": {"rev-vdW-DF2": 0.17, "RPBE": 0.57, "BEEF-vdW": 0.3, "r²SCAN+rVV10": 0.12, "range": "0.45 eV, 155% of their mean size", "signs": "agree"}, "energy_over_that_at_5.0_Å_eV": {"rev-vdW-DF2": -2.0, "RPBE": -2.11, "BEEF-vdW": -2.11, "r²SCAN+rVV10": -2.23, "range": "0.23 eV, 11% of their mean size", "signs": "agree"}, "in_rev-vdW-DF2": {"move_off_the_site_Å": 2.03, "height_over_the_clean_face's_outermost_atoms_Å": 0.38, "nearest_neighbours_Å": {"Si": [1.74, 1.74], "Ni": [2.15]}, "bader_charge_e": -1.54, "largest_move_of_a_film_atom_Å": 0.29, "it_and_its_neighbours_Å": "O 0.00 0.00 0.38; Si 0.73 1.52 -0.04; Si 0.32 -1.58 -0.28; Ni -1.68 1.25 -0.12"}}, {"site_under_the_outermost_atoms_Å": 3.3, "the_guest_lies": "beside or over the vacancy, rather than in it", "formation_energy_eV": {"rev-vdW-DF2": 2.0, "RPBE": 2.51, "BEEF-vdW": 2.24, "r²SCAN+rVV10": 2.16, "range": "0.51 eV, 23% of their mean size", "signs": "agree"}, "energy_over_that_at_5.0_Å_eV": {"rev-vdW-DF2": -0.17, "RPBE": -0.18, "BEEF-vdW": -0.18, "r²SCAN+rVV10": -0.19, "range": "0.02 eV, 11% of their mean size", "signs": "agree"}, "in_rev-vdW-DF2": {"move_off_the_site_Å": 1.14, "height_over_the_clean_face's_outermost_atoms_Å": -3.35, "nearest_neighbours_Å": {"Si": [1.76, 1.79, 1.81]}, "bader_charge_e": -1.69, "largest_move_of_a_film_atom_Å": 0.34, "it_and_its_neighbours_Å": "O 0.00 0.00 -3.35; Si -1.76 0.04 -3.31; Si 0.57 0.74 -4.88; Si 0.57 0.76 -1.80"}}, {"site_under_the_outermost_atoms_Å": 5.0, "the_guest_lies": "beside or over the vacancy, rather than in it", "formation_energy_eV": {"rev-vdW-DF2": 2.17, "RPBE": 2.68, "BEEF-vdW": 2.42, "r²SCAN+rVV10": 2.35, "range": "0.51 eV, 21% of their mean size", "signs": "agree"}, "in_rev-vdW-DF2": {"move_off_the_site_Å": 1.1, "height_over_the_clean_face's_outermost_atoms_Å": -5.03, "nearest_neighbours_Å": {"Si": [1.75, 1.82, 1.82]}, "bader_charge_e": -1.69, "largest_move_of_a_film_atom_Å": 0.31, "it_and_its_neighbours_Å": "O 0.00 0.00 -5.03; Si 1.75 -0.07 -4.99; Si -0.55 -0.76 -6.58; Si -0.59 -0.76 -3.47"}}], "run_times": ["rev-vdW-DF2 single points on a crystal at several volumes in VASP, 2 runs (1 to 8 atoms): 356 to 1,259 s each on 16 vCPUs (AMD EPYC).", "RPBE single points on a crystal at several volumes in VASP, 2 runs (1 to 8 atoms): 41 to 200 s each on 16 vCPUs (AMD EPYC).", "BEEF-vdW single points on a crystal at several volumes in VASP, 2 runs (1 to 8 atoms): 380 to 592 s each on 16 vCPUs (AMD EPYC).", "r²SCAN+rVV10 single points on a crystal at several volumes in VASP, 2 runs (1 to 8 atoms): 106 to 719 s each on 16 vCPUs (AMD EPYC).", "a search with the learned potential PET-MAD, 5 runs (56 atoms): 50 to 104 s each on 16 vCPUs (AMD EPYC, Intel Xeon).", "rev-vdW-DF2 relaxation of a slab in VASP, with the learned potential PET-MAD choosing the steps, 9 runs (56 atoms): 355 to 1,554 s each on 16 vCPUs (AMD EPYC, Intel Xeon).", "rev-vdW-DF2 single point on a slab in VASP, with Bader's charges by critic2, 4 runs (56 atoms): 396 to 696 s each on 16 vCPUs (AMD EPYC).", "RPBE, BEEF-vdW and r²SCAN+rVV10 single points on a slab in VASP, 4 runs (56 atoms): 1,999 to 2,538 s each on 16 vCPUs (AMD EPYC).", "rev-vdW-DF2 test for spin in VASP, 4 runs (56 atoms): 1,442 to 4,670 s each on 16 vCPUs (AMD EPYC, Intel Xeon).", "rev-vdW-DF2 relaxation of a molecule, and its single points in four functionals, in VASP, 2 runs (2 to 3 atoms): 132 to 209 s each on 16 vCPUs (AMD EPYC)."]}